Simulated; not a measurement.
{"formula": "AgSn2As3", "space_group": "Cc", "property": "lattice thermal conductivity", "of": {"temperature_K": 600}, "method": {"name": "the phonons' Boltzmann equation with three-phonon, four-phonon and isotope scattering but none by electrons, and wave-like tunnelling between branches, on forces from r²SCAN+rVV10", "program": "The DFT code, phono3py 4.13 and FourPhonon 1.3, with our own scripts for the force constants", "known_error": "In our test of r²SCAN near 300 K on 7 crystals with such strongly damped phonons, it was typically a factor of 1.4 from the measured value, and mostly too low. None of those was a metal or a magnet, or held hydrogen."}, "notes": ["The crystal is taken as perfectly ordered, and any mixing of its elements on one kind of site, as in a solid solution, would usually lower the conductivity, and greatly if their masses differ widely.", "The conductivity is a mean over directions, for the perfect lattice as it is at 0 K, whether or not that survives to this temperature.", "The force constants were fitted to the forces in 142 randomly displaced supercells, without the long-range forces of Born charges, which need a gap.", "The strongest bonds set the cubic forces' share, which says little of a loosely held atom.", "The carriers' medians are weighted by the heat that each mode carries, and that of the free path needn't be the product of the other two. These medians follow whichever modes still carry the heat, so more scattering can raise them.", "Branches are counted from the lowest at each wavevector.", "The phonons' mesh has 810 wavevectors, and a listed mode's share of the heat is that of all its equivalent wavevectors together. The modes nearest Γ also stand for the longer waves that the mesh misses, so their shares, and those of the lowest frequencies, depend on the mesh. The four-phonon rates are sampled at random, so the lifetime and share of a mode that is scattered mostly that way can be far off.", "Tunnelling between branches is in the conductivity, and is left out of the shares of the heat and of the medians.", "This cell is nearly made up of copies of a smaller one, whose branches it folds together, so tunnelling's share isn't settled. In our test, on structures that a learned potential relaxed and with its forces, practically pure MgO, Si and AlN in cells of 16 to 64 atoms got 11 to 25% less conductivity than in their own cells, and up to 22% of it counted as tunnelling, against under 1%.", "An element's sites are numbered in the order in which the structure lists them.", "The heat capacity and the diffusivity too are the vibrations' alone.", "The supercells' electrons are smeared by 0.2 eV, which weakens any anomaly that comes from the Fermi surface.", "Wavevectors q are in the reciprocal axes of the conventional cell.", "The values leave out spin–orbit coupling."], "caution": "Some of these results are doubtful; see the notes after them.", "values": {"conductivity_W_per_m_K": 1.4, "conductivity_by_axis_W_per_m_K": {"a": 1.5, "b": 1.4, "c": 1.5}, "isotopically_pure_conductivity_W_per_m_K": 1.5, "conductivity_in_100_nm_grains_W_per_m_K": 0.99, "conductivity_by_axis_within_one_100_nm_grain_W_per_m_K": {"a": 0.99, "b": 0.93, "c": 1.1}, "frequency_below_which_heat_is_carried_in_100_nm_grains_cm-1": {"50%": 32, "90%": 96}, "percent_of_heat_by_the_lowest_three_branches_in_100_nm_grains": 56, "lattice_thermal_diffusivity_mm2_per_s": 0.97, "isochoric_heat_capacity_MJ_per_m3_K": 1.5, "heat_carriers": {"median_free_path_nm": 45, "median_speed_km_per_s": 1.8, "median_lifetime_ps": 21, "percent_of_heat_capacity_that_carries_half_the_heat": 0.47}, "frequency_below_which_heat_is_carried_cm-1": {"50%": 24, "90%": 81}, "percent_of_heat_by_frequency_cm-1": {"0 to 20": 32, "20 to 40": 39, "40 to 60": 12, "60 to 80": 6, "80 to 100": 5, "100 to 120": 4, "over 120": 2}, "percent_of_heat_by_branch": {"1": 30, "2": 25, "3": 15, "4": 2, "5": 2, "6": 3, "7 to 36": 23}, "modes_that_carry_the_most_heat": [{"branch": 3, "at": "q = (0, 1/5, 0)", "equivalent_wavevectors": 2, "frequency_cm-1": 21, "speed_km_per_s": 4.0, "lifetime_ps": 48, "percent_of_heat": 3.4}, {"branch": 1, "at": "q = (0, 1/5, 1/9)", "equivalent_wavevectors": 4, "frequency_cm-1": 13, "speed_km_per_s": 2.1, "lifetime_ps": 77, "percent_of_heat": 2.7}, {"branch": 3, "at": "q = (1/9, 0, 0)", "equivalent_wavevectors": 2, "frequency_cm-1": 22, "speed_km_per_s": 3.9, "lifetime_ps": 36, "percent_of_heat": 2.4}, {"branch": 1, "at": "q = (1/9, 0, 0)", "equivalent_wavevectors": 2, "frequency_cm-1": 9, "speed_km_per_s": 1.9, "lifetime_ps": 140, "percent_of_heat": 2.2}, {"branch": 3, "at": "q = (0, 0, 1/9)", "equivalent_wavevectors": 2, "frequency_cm-1": 22, "speed_km_per_s": 4.0, "lifetime_ps": 32, "percent_of_heat": 2.2}, {"branch": 1, "at": "q = (1/9, 1/5, 0)", "equivalent_wavevectors": 4, "frequency_cm-1": 13, "speed_km_per_s": 2.1, "lifetime_ps": 63, "percent_of_heat": 2.1}, {"branch": 2, "at": "q = (1/9, 0, 0)", "equivalent_wavevectors": 2, "frequency_cm-1": 10, "speed_km_per_s": 1.8, "lifetime_ps": 140, "percent_of_heat": 2.1}, {"branch": 2, "at": "q = (0, 1/5, 1/9)", "equivalent_wavevectors": 4, "frequency_cm-1": 16, "speed_km_per_s": 2.1, "lifetime_ps": 64, "percent_of_heat": 2.0}], "heat_capacity_weighted_anharmonic_linewidth_percent_of_frequency": 4.3, "that_linewidth_without_four_phonon_scattering_percent": 2.7, "cubic_forces_at_classical_thermal_displacements_percent_of_harmonic": 28, "four_phonon_percent_of_heat_carrying_phonons_scattering": 34, "tunnelling_percent_of_conductivity": null}, "structure": {"cell": {"a": 7.34, "b": 12.838, "c": 7.367, "beta": 108.94}, "sites": [["Ag", "4a", 0, 0.084, 0], ["Sn", "4a", 0.0039, 0.2505, 0.51], ["Sn", "4a", 0.0267, 0.4181, 0.012], ["As", "4a", 0.3727, 0.0805, 0.1315], ["As", "4a", 0.3876, 0.2508, 0.6277], ["As", "4a", 0.3981, 0.4192, 0.1368]], "relaxed_in": "r²SCAN+rVV10", "starting_structure": "a calculated one from the Alexandria database"}, "ground_state": {"method": "r²SCAN+rVV10", "program": "dft", "energy_above_hull_meV_per_atom": 39, "magnetic_order": "none"}, "notes_on_the_results": {"notes": ["In r²SCAN+rVV10 the crystal has no gap, or one of under 0.1 eV. Heat that electrons carry, which is most of a good metal's, is left out, and so is their scattering of phonons. In our test, InAs, InSb and black phosphorus, whose calculated gaps are under 0.1 eV, came within 13% of their measured conductivities. Cu, TiC and θ-TaN came within 15% of the lattice's part in published calculations that have that scattering, but W was 4 times as high. Al was about 2 to 3.5 times as high as published even without it. TiN, HfN, TaC and NbC, which were checked for their high values, were 4 to 9 times as high as published lattice parts.", "The conductivity would be 59% higher without four-phonon scattering, and 1% lower in the relaxation-time approximation.", "Our own correction for the longest sound waves, which phono3py's mesh samples poorly, gives 14% of the conductivity.", "The grains' walls are taken to scatter every phonon. The conductivity in grains includes 0.15 W/(m K) of tunnelling, which was calculated again with the walls' scattering added to the modes' widths. The values by axis within one grain include tunnelling.", "Tunnelling isn't calculated again for the mean values without four-phonon scattering and with one isotope of each element, but is held at 0.15 W/(m K).", "By the fitted force constants, the lowest optical mode at Γ is 31 cm⁻¹, with 46% of its kinetic energy on Ag, 34% on As (20% on As3) and 20% on Sn (11% on Sn1); and the lowest mode of the waves that double the cell, at q = (0, 0, 1/2), is 29 cm⁻¹, with 36% of its kinetic energy on As (13% on As3 and 12% on As1), 35% on Sn (18% on Sn1 and 17% on Sn2) and 29% on Ag. Under 40 cm⁻¹ the fit can be off by tens of cm⁻¹, and can hide a weak instability. A mode can be low because its atoms are heavy, so these shares needn't show which atom is held most loosely.", "At 600 K its phonons are strongly damped. Heat then also shifts their frequencies, which is left out, and can change the value by a third or more.", "A separate calculation of its harmonic spectrum, by frozen waves, found no imaginary mode at its own wavevectors.", "The remaining notes are on the crystal's structure and ground state.", "The ground state's bands, in r²SCAN+rVV10, touch or overlap only slightly, and that functional can close a real gap."]}, "run_times": {"this_property": ["Drawing of randomly displaced supercells: 2 s on 4 vCPUs (AMD EPYC).", "r²SCAN+rVV10 single point, 146 runs: from 17 s (48 atoms, 12 k-points) to 2.2 min (60 atoms, 32 k-points) on 16 vCPUs (AMD EPYC), summing to 97 min.", "phono3py and FourPhonon, phonon Boltzmann transport with three-phonon scattering and randomly sampled four-phonon processes, after a fit of force constants to given forces (12 atoms, 810 three-phonon q-points): 8.8 min on 16 vCPUs (AMD EPYC).", "Together these used 28 vCPU-hours."]}}